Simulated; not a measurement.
{"what": "The passage of one Re atom through monolayer 1H-MoS₂ with a 21.8° tilt boundary of pentagons and heptagons, with S–S bonds.", "series": ["Metals through monolayer 1H-MoS₂ with a 21.8° tilt boundary of pentagons and heptagons, with S–S bonds (the metal changes)", "Re through openings in monolayer 1H-MoS₂ (the opening changes)"], "method": "Plane-wave PAW DFT in our DFT code, with a smooth cutoff about 450 eV, Gaussian smearing of 0.01 eV, a dipole correction and a search for lower electronic states at each minimum and top. Structures, and every value that names no other method, are from r²SCAN+rVV10 on Γ alone, at its own lattice constant. The values of HSE06+rVV10, rev-vdW-DF2, RPBE are single points at those structures, and not their own minima or saddles. HSE06's rVV10 has our DFT code's own fitted damping. RPBE has no dispersion. Each value under energies includes the change that r²SCAN+rVV10 gave on a Γ-centred 3×3 k-mesh. The periodic cell is neutral, with one guest, and the sheet free-standing, with no substrate, metal film or field. Energies are static, with no zero-point or thermal terms, and with collinear spin and no spin–orbit coupling.", "search": "The learned potential PET-MAD-S 1.6 proposed the structures: it dropped the atom on up to ten spots of each face (or of one, where they're alike) and put it at 16 random places in the sheet, all within 2.6 Å of the defect's middle, and relaxed 5 ways through, of which 1 had its minima relaxed in DFT. The minima and tops given here were then relaxed in r²SCAN+rVV10, with every atom free and the cell fixed, the tops by a climbing elastic band. The atom was also dropped into the widest channel, and straight over the potential's best landing, in r²SCAN+rVV10 itself. The path is the lowest over all those hops, which may be joined through copies by symmetry. Hops that looked far lower than the highest weren't climbed. No path was tried on which the atom stays behind in place of one of the sheet's, so a lower route may exist.", "lab_check": "The barriers are unchecked, as we found no measured one for a metal's passage through a known opening. Against related measurements, mostly on supported sheets or bulk crystals, r²SCAN+rVV10 missed two of our marks. Taking a top under the free atom's energy plus 0.3 eV as passable, it gave 4 of 5 reported outcomes (3 of them inferred with DFT's help), but not the only one that was blocked, Au at bilayer silica. For K on graphene it gave a binding 46% (0.46 eV) stronger, and a height just over 7% lower, than those on graphite, against marks of 25% and 7%. It met our marks on 6 bond lengths in graphene's holes (1.2% off on average; 4 are EXAFS fits of N-doped carbon powders) and on adatoms' sites and magnetism (5 of 6 right, but not Co's site).", "known_errors": "The search can miss a lower path or minimum. A second one, with other random starts and twice the effort, moved 5 of 58 random cases' barriers by over 0.1 eV: one down by 0.4 eV (53%), and four up by 8 to 14%. Another learned potential led DFT to a barrier over 0.1 eV lower in 2 of 27 (by 4 to 5%), and to such a deeper minimum in 1 of 28 (by 7% of its binding). Cells about twice as large moved 10 barriers by 0.05 eV on average (1.5% of their mean, but 45% of the smallest), and their binding energies by up to 7%, though the cases that depend most on the k-mesh weren't among them. In 4 cases VASP, on the same structures, differed by up to 0.02 eV in the barrier (at most 8%) and up to 0.13 eV in the binding energy (29% of that one).", "definitions": "A minimum counts if the guest has pulled none of the sheet's atoms from its place and lies within 3.4 Å of the defect's axis, or else only where no other was found. A landing is the lowest such one that an atom dropped from that side relaxed into, which can lie within the sheet, or at which the proposed paths stopped at over 2.1 Å from the middle on that side, if the way from there has the same top. A barrier is the path's top over that landing, so it leaves out the energy to get away again afterwards. The binding energy is the free atom's and the empty sheet's, less that of the deepest minimum that counts, which needn't lie on the path. A height is over the sheet's middle plane, as that lies about the atom. The solid metal is hcp Re.", "empty_sheet": {"cell": "Mo40S80", "unstrained_lattice_constant_A": 3.172, "faces_are_alike": true, "widest_straight_channel_radius_to_the_nuclei_A": 2.02, "cell_moment_muB": {"r²SCAN+rVV10": 0.0, "HSE06+rVV10": 0.0, "rev-vdW-DF2": 0.0, "RPBE": 0.0}, "highest_filled_and_lowest_empty_level_from_the_upper_vacuum_eV": {"r²SCAN+rVV10": [-5.43, -5.31], "HSE06+rVV10": [-5.77, -5.17]}, "about": "The cell holds two opposed boundaries, 10.5 Å apart, and its sides were relaxed before the guest came. The second has the other element's like bonds, and the levels can be its."}, "free_atom_moment_muB": {"r²SCAN+rVV10": 5.0, "HSE06+rVV10": 5.0, "rev-vdW-DF2": 5.0, "RPBE": 5.0}, "outcome": "From above the atom relaxes as far as it does from below, so no barrier was found on the way in. What holds it back is the depth of its minimum. In r²SCAN+rVV10 the opening holds the atom 6.3 eV more tightly than the perfect sheet does, so getting away costs more than passing.", "energies": {"barrier_from_above_eV": {"r²SCAN+rVV10": 0.0}, "binding_energy_eV": {"r²SCAN+rVV10": 8.04, "HSE06+rVV10": 8.5, "rev-vdW-DF2": 8.1, "RPBE": 6.73}, "deepest_minimum_over_the_solid_metal_eV": {"r²SCAN+rVV10": -0.08}, "deepest_minimum_over_an_adatom_on_the_perfect_sheet_eV": {"r²SCAN+rVV10": -6.34, "HSE06+rVV10": -7.18, "rev-vdW-DF2": -6.24, "RPBE": -5.76}}, "agreement": {"binding_energy": "The 4 functionals span 1.77 eV (22% of r²SCAN+rVV10's value), and agree on the sign."}, "landing_from_above": {"height_A": 0.0, "nearest_neighbours_A": {"S": [2.33, 2.33, 2.34, 2.34, 2.58, 2.58], "Mo": [2.54, 2.87, 2.88, 3.09, 3.15]}, "guest_hirshfeld_moment_muB": 0.0, "guest_bader_charge_e": 0.89, "sheet_bonds_opened": ["S–S from 2.07 to 2.88 Å", "S–S from 2.07 to 2.88 Å"], "largest_move_of_a_sheet_atom_A": 0.62, "cell_moment_muB": {"r²SCAN+rVV10": 1.0, "HSE06+rVV10": 1.0, "rev-vdW-DF2": 1.0, "RPBE": 1.0}, "highest_filled_and_lowest_empty_level_from_the_upper_vacuum_eV": {"r²SCAN+rVV10": [-5.4, -5.17], "HSE06+rVV10": [-5.73, -5.05]}}, "structures": {"about": "Cartesian positions in Å, from r²SCAN+rVV10, of the guest and of 24 of the sheet's atoms about its way.", "cell": [[16.932, 0.0, 0.0], [0.0, 20.971, 0.0], [0.0, 0.0, 17.0]], "empty": ["Mo -0.55 2.23 0.00", "S -1.19 3.98 1.54", "S -1.19 3.98 -1.54", "S -1.87 1.04 1.67", "S -1.87 1.04 -1.67", "S 1.22 1.80 1.53", "S 1.22 1.80 -1.53", "Mo 2.41 3.28 0.00", "Mo -0.55 -2.23 0.00", "S 1.22 -1.80 1.53", "S 1.22 -1.80 -1.53", "S -1.87 -1.04 1.67", "S -1.87 -1.04 -1.67", "S -1.19 -3.98 1.54", "S -1.19 -3.98 -1.54", "S -4.79 0.00 1.56", "S -4.79 0.00 -1.56", "Mo 2.41 -3.28 0.00", "Mo -3.67 1.41 0.00", "Mo 1.90 0.00 0.00", "S 3.68 0.00 1.56", "S 3.68 0.00 -1.56", "Mo -3.67 -1.41 0.00", "S -4.27 -3.06 -1.59"], "landing_from_above": ["Re -0.85 -0.28 0.01", "Mo -0.42 2.57 0.01", "S -1.09 4.24 1.57", "S -1.09 4.24 -1.56", "S -1.59 1.28 1.59", "S -1.59 1.28 -1.57", "S 1.37 2.04 1.55", "S 1.37 2.05 -1.53", "Mo 2.55 3.46 0.01", "Mo -0.75 -2.82 0.00", "S 0.90 -1.48 1.47", "S 0.90 -1.48 -1.46", "S -1.96 -1.58 1.58", "S -1.96 -1.57 -1.58", "S -1.32 -4.45 1.59", "S -1.32 -4.44 -1.60", "S -4.59 -0.01 1.57", "S -4.59 -0.01 -1.56", "Mo 2.20 -3.23 0.00", "Mo -3.42 1.42 0.01", "Mo 1.98 0.25 0.01", "S 3.70 0.11 1.60", "S 3.70 0.11 -1.59", "Mo -3.71 -1.59 0.00", "S -4.41 -3.20 -1.58"]}, "run_times": ["relaxation with r²SCAN+rVV10 in our DFT code (3 atoms): 6 s on 8 vCPUs (AMD EPYC).", "starting structures, relaxed by the learned potential PET-MAD-S 1.6 (120 atoms): 83 s on 4 vCPUs (AMD EPYC).", "relaxation with r²SCAN+rVV10 in our DFT code (120 atoms): 51 s on 16 vCPUs (AMD EPYC).", "r²SCAN+rVV10 relaxations in our DFT code, with searches for lower electronic states, 9 runs (120 to 121 atoms): 254 to 2,289 s each on 16 vCPUs (AMD EPYC, Intel Xeon).", "a search for resting places and paths, by the learned potential PET-MAD-S 1.6 (121 atoms): 2,138 s on 8 vCPUs (AMD EPYC).", "single points in our DFT code, with searches for lower electronic states, by r²SCAN+rVV10, rev-vdW-DF2, RPBE, 3 runs (1 to 121 atoms): 41 to 1,446 s each on 16 vCPUs (AMD EPYC, Intel Xeon).", "HSE06+rVV10 single point in our DFT code, started from r²SCAN+rVV10's, with searches for lower electronic states (121 atoms): 127 s on one H100.", "HSE06+rVV10 single point in our DFT code, started from r²SCAN+rVV10's, with searches for lower electronic states, 2 runs (1 to 120 atoms): 19 to 134 s each on one H200.", "r²SCAN+rVV10 relaxation of the solid metal in our DFT code (2 atoms): 11 s on 8 vCPUs (AMD EPYC)."]}